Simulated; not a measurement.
{"formula": "ScSI", "space_group": "Pmmn", "property": "an insulator's gap by self-consistent GW, the same whatever the starting functional", "method": {"name": "QSGW, starting from the crystal as relaxed in r²SCAN+rVV10", "program": "VASP 6.6.1; our DFT code", "as_run": ["QSGW, by VASP on top of our DFT code's G₀W₀, on the structure that r²SCAN+rVV10 relaxed in our DFT code, without spin–orbit coupling or phonons. Starting from HSE06, the levels and orbitals are iterated in both G and the screening."], "by_quantity": ["band gap, least direct gap: QSGW"], "in_general": "Quasiparticle self-consistent GW iterates the levels and orbitals until they reproduce themselves, so it doesn't depend on the starting functional. Its screening lacks the attraction between electrons and holes and is too weak, so its gaps were 0.55 eV wider than measured ones on average over 154 crystals (Großmann and colleagues, 2025). Spin–orbit coupling and phonons, which both narrow gaps, are left out. Our DFT code calculates the first step and VASP the further cycles. Our own scripts extrapolate the first step in plane waves and k-points, add the cycles' change, corrected for their coarse mesh, and interpolate onto denser bands."}, "notes": ["QSGW, by VASP on top of our DFT code's G₀W₀, on the structure that r²SCAN+rVV10 relaxed in our DFT code, without spin–orbit coupling or phonons. Starting from HSE06, the levels and orbitals are iterated in both G and the screening."], "values": {"band_gap_by_QSGW_in_eV": 3.67, "least_direct_gap_by_QSGW_in_eV": 3.77}, "structure": {"origin_choice": 2, "cell": {"a": 3.901, "b": 5.07, "c": 8.939}, "sites": [["Sc", "2a", 0.25, 0.25, 0.1122], ["S", "2b", 0.25, 0.75, 0.0767], ["I", "2b", 0.25, 0.75, 0.6512]], "relaxed_in": "r²SCAN+rVV10", "starting_structure": "a calculated one, made by putting other elements into a structure from the Materials Project or the Crystallography Open Database and relaxing it with the learned potential PET-OMat"}, "notes_on_the_results": {"notes": ["Band gap by QSGW: 3.67 eV, indirect, from Γ to a point near k = (0.25, 0.03, 0.49). The least direct gap is 3.77 eV, at Γ. Here k is in the reciprocal axes of the conventional cell.", "Between the two edge states HSE06 gives a gap of 2.63 eV, one step of GW from it gives 3.53 and QSGW gives 3.67.", "Spin–orbit coupling narrows r²SCAN's gap by 0.15 eV, which isn't included."], "on_the_method": {"caveats": ["The numerical error is about ±0.10 eV, its largest part from the first step's extrapolations."], "uncertainty_of_the_calculation": {"band gap": "0.1 eV"}}}, "run_times": {"this_calculation": ["Our DFT code, G₀W₀@HSE06 quasiparticle energies with their ground state (6 atoms, 24 k-points, 435 bands, 100 eV screening cutoff): 61 s on 4 vCPUs (Intel Xeon).", "Our DFT code, G₀W₀@HSE06 quasiparticle energies with their ground state (6 atoms, 48 k-points, 435 bands, 100 eV screening cutoff): 51 s on 16 vCPUs (Intel Xeon).", "Our DFT code, G₀W₀@r²SCAN quasiparticle energies with their ground state, 4 runs (6 atoms, 4 k-points): from 13 s (435 bands, 100 eV screening cutoff) to 69 s (1,717 bands, 260 eV screening cutoff) on 4 vCPUs (AMD EPYC), summing to 2.1 min.", "Our DFT code, r²SCAN+rVV10 single point with band energies, 2 runs (6 atoms, 60 k-points): 4 s (bands at 18 k-points) and 9 s (bands at 1 k-point) on 4 vCPUs (Intel Xeon).", "Our DFT code, r²SCAN single point, 2 runs (6 atoms): 3 s (60 k-points) and 10 s (210 k-points) on 4 vCPUs.", "Our DFT code, r²SCAN single point with band energies (6 atoms, 60 k-points, bands at 85 k-points): 4 s on 16 vCPUs (AMD EPYC).", "Our DFT code, r²SCAN single point with band energies, 3 runs (6 atoms, 60 k-points): from 5 s (bands at 27 k-points) to 7 s (bands at 55 k-points) on 4 vCPUs (Intel Xeon 6975P-C), summing to 17 s.", "Our DFT code, r²SCAN+SOC single point with band energies (6 atoms, 60 k-points, with a search for the band edges over many further k-points): 8 s on 4 vCPUs (AMD EPYC 9R45)."]}}